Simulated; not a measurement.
{"formula": "TlCrAsO6", "space_group": "C2", "property": "magnetic ground state among collinear orders", "method": {"name": "r²SCAN", "program": "dft", "known_error": "On insulators without a U in our tests, it told rightly whether a magnet has a net moment or is an antiferromagnet in 124 of 135, missed measured ordered moments by 0.4 μB on average, and gave an order to 9 of 22 that really have none. Its competing phases and elements may have used any of our builds. Put on one zero, their energies agreed within 0.13 meV per atom in nine of ten, but about one magnetic run in fifty ended in another state."}, "notes": ["The moments are spins alone, and a site's is that within a sphere whose radius is about 0.4 of its atom's shortest bond.", "A label such as O3 counts that element's sites, in the structure's order.", "The values with spin–orbit coupling rest on a further run, with no atom moved and the spins started along c. All the others leave it out."], "caution": "Some of these results are doubtful; see the notes after them.", "structure": {"cell": {"a": 4.994, "b": 8.506, "c": 4.719, "beta": 91.5}, "sites": [["Tl", "2a", 0, 0, 0], ["Cr", "2b", 0, 0.6708, 0.5], ["As", "2b", 0, 0.3283, 0.5], ["O", "4c", 0.1309, 0.4904, 0.713], ["O", "4c", 0.1794, 0.1857, 0.7188], ["O", "4c", 0.1943, 0.8094, 0.7169]], "relaxed_in": "r²SCAN", "starting_structure": "a calculated one from the Alexandria database"}, "values": {"magnetic_order": "ferromagnetic", "kind_of_order_is_decided_in_this_method": false, "net_moment_μB_per_formula_unit": 2.0, "magnetisation_T": 0.23, "site_moments_μB": {"Cr": 1.64, "O3": -0.06}, "with_spin_orbit": {"sizes_of_spin_moments_μB": {"Cr": 1.64}, "net_spin_moment_μB_per_formula_unit": 2.0}, "without_it_on_the_same_k_points": {"sizes_of_spin_moments_μB": {"Cr": 1.64}, "net_spin_moment_μB_per_formula_unit": 2.0}, "list_of_orders": [{"order": "spins opposed in all of the Cr–Cr pairs at 4.72 Å and none at 4.93 Å", "energy_meV_per_magnetic_atom": -0.2}, {"order": "spins opposed in half of the Cr–Cr pairs at 4.72 Å and none at 4.93 Å", "energy_meV_per_magnetic_atom": -0.2}, {"order": "parallel spins", "energy_meV_per_magnetic_atom": 0}, {"order": "spins opposed in half of the Cr–Cr pairs at 4.72 Å and 1/4 at 4.93 Å", "energy_meV_per_magnetic_atom": 4.0}]}, "ground_state": {"method": "r²SCAN", "program": "dft", "energy_above_hull_meV_per_atom": 35}, "notes_on_the_results": {"notes": ["By their coarse meshes of k-points, the list's energies can be several meV off.", "The magnetic order is undecided, since the lowest states are too close to rank with confidence. One of them has opposed spins and no net moment, and the values are for another.", "No state is clearly lower than this one, of those found from 14 collinear starts. The list's distances and energies, per Cr, are from rougher runs with fewer k-points, on the structure relaxed from parallel spins. With the two compared states relaxed and with the full k-points, the best other state lies 0.2 meV per Cr lower. That is so slight that parallel spins are shown by convention. The gap depends on the order: in r²SCAN and on the same k-points, another state, with opposed spins and no net moment, has a gap that is 0.24 eV wider. The list leaves out further states, from +5.3 up.", "Without a U, the gap in r²SCAN of a compound with moments on an open d shell can be several times too narrow."]}}